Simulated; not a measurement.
{"formula": "Sr3PrRhO6", "space_group": "R-3c", "property": "relaxed structure and formation energy", "method": {"name": "r²SCAN", "program": "our DFT code", "known_error": "On compounds of trivalent lanthanides with 4f in the core in our tests, it missed measured volumes by 1.5% and five formation enthalpies by 0.1 eV per atom on average. Its competing phases and elements may have used any of our builds. Put on one zero, their energies agreed within 0.13 meV per atom in nine of ten, but about one magnetic run in fifty ended in another state."}, "notes": ["A learned potential took the relaxation's first steps, and DFT finished it. No distortion of lower symmetry was looked for, except any that an order of spins or orbitals brings, so the crystal may be unstable against one.", "The hull is built from a list of measured and predicted phases of these elements, in the same method. Most of those were relaxed by a learned potential and then loosely by DFT, which in a few left the potential's cell as it was.", "The formation energy is relative to fcc Sr (ferromagnetic in r²SCAN, unlike the real metal; the moments lower that metal by about 8 meV per Sr atom), double hcp Pr, fcc Rh and O₂ molecules.", "Our list of phases has no other structure of this formula, so none was compared.", "Pr is calculated as trivalent, with its 4f electrons held in the core, so their moment and levels are left out. Its PAW file is pslibrary's, regenerated with an added f projector that was set by agreement with VASP.", "Holding 4f in the core leaves false steps in formation energy from one lanthanide to the next. In our tests against measurement, and relative to La₂O₃, the sesquioxides in plain r²SCAN are bound too weakly by 0.4 eV for each Pr, 0.25 for Nd and 0.1 for Sm, and too strongly by up to 0.1 for Tb to Er and 0.2 for Tm. Gd's and Lu's, with 4f in the valence, are 0.15 and 0.2 too weak on that scale. The steps are smaller in alloys. The energy above the hull mostly cancels these steps. A frozen 4f shell overstates the lanthanides' contraction. In our r²SCAN tests against measured cells, insulators' volumes were typically 2% too large with Pr or Nd and 1 to 2% too small with Dy to Tm, against 0.5% too large with Y, La or Lu. Pr's filled 4f level can really lie above the anions' bands, and narrow the gap greatly. Pr₂O₃'s measured optical gap is 3.9 eV (quoted by Boust et al., arXiv:2110.00400), while in our test HSE06 gave 5.3 with Pr's 4f shell frozen.", "The gap in r²SCAN is usually too narrow, unless a real 4f level lies inside it."], "values": {"formation_energy_eV_per_atom": -2.708, "energy_above_hull_meV_per_atom": 0, "band_gap_eV": 2.35, "gap_is_direct": false, "least_direct_gap_eV": 2.4, "density_g_per_cm3": 6.17, "volume_Å3_per_atom": 14.75, "magnetic_order_without_4f_moments": "none", "dimensions_of_bonding": 3, "is_polar": false, "nearest_neighbours_Å": {"Rh–O": 2.1, "Pr–O": 2.39, "Sr–O": 2.58}, "neighbours": {"Sr": "8 O at 2.58 to 2.75 Å", "Pr": "6 O at 2.39 Å [distorted PrO₆ trigonal prism]", "Rh": "6 O at 2.10 Å [RhO₆ octahedron]", "O": "1 Rh at 2.10 Å, 1 Pr at 2.39 Å and 4 Sr at 2.58 to 2.75 Å"}, "shortest_distances_of_other_pairs_Å": {"Pr–Rh": 2.91, "Sr–Rh": 3.26, "Sr–Pr": 3.64, "Sr–Sr": 3.66}, "lowest_mixture_of_other_formulas": [{"formula": "Sr4RhO6", "space_group": "R-3c", "share_of_atoms": 0.75, "formation_energy_eV_per_atom": -2.512, "structure_is_from": "the Materials Project"}, {"formula": "Pr2O3", "space_group": "Ia-3", "share_of_atoms": 0.227, "formation_energy_eV_per_atom": -3.548, "structure_is_from": "the Materials Project"}, {"formula": "Rh", "share_of_atoms": 0.023}], "energy_above_that_mixture_meV_per_atom": -18}, "structure": {"cell": {"a": 9.83, "c": 11.635}, "sites": [["Sr", "18e", 0.3706, 0, 0.25], ["Pr", "6a", 0, 0, 0.25], ["Rh", "6b", 0, 0, 0], ["O", "36f", 0.0248, 0.1842, 0.3939]], "relaxed_in": "r²SCAN", "before_relaxation": {"source": "a guess, made by putting other elements into another crystal's structure, and relaxing or resizing it with learned potentials", "space_group": "R-3c", "cell": {"a": 9.852, "c": 11.563}, "sites": [["Sr", "18e", 0.3694, 0, 0.25], ["Pr", "6a", 0, 0, 0.25], ["Rh", "6b", 0, 0, 0], ["O", "36f", 0.0265, 0.1843, 0.3931]]}}, "notes_on_the_results": {"notes": ["Through its 8 O, Sr shares faces with 4 Sr and 2 Rh, edges with 4 Sr and 3 Pr, and corners with 4 Sr, 2 Pr and 2 Rh. Through its 6 O, Pr shares faces with 2 Rh, edges with 9 Sr, and corners with 6 Sr. Through its 6 O, Rh shares faces with 6 Sr and 2 Pr, and corners with 6 Sr.", "The relaxed crystal is itself among the listed phases, one built by analogy with a form of Sr₃SmRhO₆.", "No moments survive from a start with parallel spins.", "The band gap is indirect, from the zone-boundary point k = (0.5, 0.5, 0) to a point near k = (0.57, 0, 0.25). The least direct gap lies at the zone-boundary point k = (0.5, 0.5, 0). Here k is in the reciprocal axes of the conventional cell."]}, "run_times": {"relaxation_and_ground_state": ["The learned potential PET-OMat, first guess at the structure, which DFT may not use (22 atoms): 14 s on 4 vCPUs (AMD EPYC).", "Our DFT code, r²SCAN single point, 2 runs (22 atoms): 17 s (32 k-points, spin-polarised) and 30 s (128 k-points) on 4 vCPUs (Intel Xeon).", "Our DFT code, r²SCAN relaxation (22 atoms, 32 k-points, 6 steps): 26 s on 4 vCPUs (Intel Xeon).", "Our DFT code, r²SCAN single point with band energies, 3 runs (22 atoms, 32 k-points): from 8 s (bands at 30 k-points) to 18 s (bands at 37 k-points) on 16 vCPUs (Intel Xeon), summing to 39 s.", "Together these used 16 vCPU-minutes."]}}